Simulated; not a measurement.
{"material": "amorphous Be₀.₉Hf₀.₁O₁.₁ on GaN", "family": "amorphous insulators on GaN and silicon carbide", "design": {"channel": "GaN", "host": "Be", "guest": "Hf", "share": 0.1, "nitrogen": 0}, "what": "one periodic stack of amorphous Be₀.₉Hf₀.₁O₁.₁ and GaN(0001), with two interfaces", "formula": "Be63Ga120Hf7H18N120O86", "method": "Quenched from the melt with the learned potential PET-MAD, and partly relaxed in r²SCAN with the channel's inner planes held. The barriers use this stack's line-up, HSE06 edges for the channel, and dielectric-dependent PBE0 edges for the vibrating glass. The channel is two mirrored halves, whose backs are capped with hydrogen and face each other across a gap.", "check_against_measurements": {"summary": "Barriers for holes were compared with 18 photoemission values from three groups, mostly of simple oxides on GaN. A change of insulator within one group's values was 0.63 eV off, against 1.03 eV for predicting no change, but among the metal oxides alone it was hardly better than predicting no change. Barriers for electrons failed the same check (1.6 eV off, no better than no change), and oxynitrides, the interface's own dipole and the other properties are unchecked.", "properties": {"barrier for holes": {"bar": "missed, with an error in a change of 0.63 eV, where 0.5 was allowed and predicting no change gives 1.03", "least_change_taken_as_resolved": "0.65 eV"}}, "failed": {"barrier for electrons": "an error in a change of 1.63 eV, against a bar of 0.50 and 1.60 for predicting no change"}}, "known_limit": "Against 12 measured cases on GaN and SiC, ten of this method's conduction edges were within about 0.8 eV, as often high as low. MgO's was about 3 eV too low, and that of an oxide of Al and Ti 1.5 eV too high. So a change in the barrier for electrons between insulators was no better than predicting none.", "caveats": ["By our own rule, a cell is partly crystallised if its cations' strongest Bragg peak is over half a perfect crystal's. Glassy ones have 0.15 to 0.4 of it, and some lie between.", "The hybrid's gaps of these glasses can miss those of real films by about 2 eV either way. Silica's is 9.9 eV against a measured 8.9 (Afanas'ev and Stesmans, 2000), and MgO's barriers on GaN are 2.3 eV for holes and 0.1 for electrons, against a measured 1.2 and 2.8 (Supardan and colleagues, 2019)."], "quench_ps": 15.0, "partly_crystallised": false, "strongest_bragg_peak_of_the_cations": 0.123, "barriers_ev": {"electrons": 2.692, "holes": 1.818}, "r2scan_gap_at_one_k_point_ev": 2.2, "largest_force_left_ev_angstrom": 0.08, "structure_from_learned_potential": {"lattice_angstrom": [[9.567, 5.524, 0.0], [-9.567, 5.524, 0.0], [0.0, 0.0, 43.905]], "sites_fractional": [["Ga", 0.0137, 0.4997, 0.6415], ["Ga", 0.1618, 0.8225, 0.6404], ["Ga", 0.9951, 0.9984, 0.6368], ["Ga", 0.1558, 0.3231, 0.6395], ["Ga", 0.3358, 0.6684, 0.6376], ["Ga", 0.3227, 0.1579, 0.6421], ["Ga", 0.4985, 0.497, 0.6394], ["Ga", 0.6681, 0.8324, 0.6346], ["Ga", 0.4999, 0.9989, 0.6381], ["Ga", 0.6667, 0.3361, 0.6388], ["Ga", 0.8316, 0.6638, 0.6383], ["Ga", 0.8277, 0.1696, 0.6353], ["N", 0.169, 0.6653, 0.6231], ["N", 0.3283, 0.9948, 0.6267], ["N", 0.1651, 0.1629, 0.6241], ["N", 0.3284, 0.4943, 0.6265], ["N", 0.5019, 0.8344, 0.6227], ["N", 0.4928, 0.3255, 0.6258], ["N", 0.6637, 0.6618, 0.6229], ["N", 0.8325, 0.0033, 0.6226], ["N", 0.6605, 0.1685, 0.623], ["N", 0.8407, 0.4995, 0.6261], ["N", 0.9993, 0.8313, 0.6248], ["N", 0.9976, 0.3321, 0.6231], ["Ga", 0.1664, 0.6663, 0.5796], ["Ga", 0.3321, 0.9994, 0.581], ["Ga", 0.1674, 0.1668, 0.5799], ["Ga", 0.3327, 0.4991, 0.5807], ["Ga", 0.4998, 0.8336, 0.5789], ["Ga", 0.4985, 0.3315, 0.5807], ["Ga", 0.6662, 0.6652, 0.5791], ["Ga", 0.8338, 0.0009, 0.5787], ["Ga", 0.6654, 0.1671, 0.5791], ["Ga", 0.8354, 0.4998, 0.5808], ["Ga", 0.0004, 0.8327, 0.5801], ["Ga", 0.0005, 0.3345, 0.5795], ["N", 0.0, 0.5, 0.5653], ["N", 0.1667, 0.8333, 0.5653], ["N", 0.0, 0.0, 0.5653], ["N", 0.1667, 0.3333, 0.5653], ["N", 0.3333, 0.6667, 0.5653], ["N", 0.3333, 0.1667, 0.5653], ["N", 0.5, 0.5, 0.5653], ["N", 0.6667, 0.8333, 0.5653], ["N", 0.5, 0.0, 0.5653], ["N", 0.6667, 0.3333, 0.5653], ["N", 0.8333, 0.6667, 0.5653], ["N", 0.8333, 0.1667, 0.5653], ["Ga", 0.0, 0.5, 0.5207], ["Ga", 0.1667, 0.8333, 0.5207], ["Ga", 0.0, 0.0, 0.5207], ["Ga", 0.1667, 0.3333, 0.5207], ["Ga", 0.3333, 0.6667, 0.5207], ["Ga", 0.3333, 0.1667, 0.5207], ["Ga", 0.5, 0.5, 0.5207], ["Ga", 0.6667, 0.8333, 0.5207], ["Ga", 0.5, 0.0, 0.5207], ["Ga", 0.6667, 0.3333, 0.5207], ["Ga", 0.8333, 0.6667, 0.5207], ["Ga", 0.8333, 0.1667, 0.5207], ["N", 0.1667, 0.6667, 0.5062], ["N", 0.3333, 1.0, 0.5062], ["N", 0.1667, 0.1667, 0.5062], ["N", 0.3333, 0.5, 0.5062], ["N", 0.5, 0.8333, 0.5062], ["N", 0.5, 0.3333, 0.5062], ["N", 0.6667, 0.6667, 0.5062], ["N", 0.8333, 1.0, 0.5062], ["N", 0.6667, 0.1667, 0.5062], ["N", 0.8333, 0.5, 0.5062], ["N", 0.0, 0.8333, 0.5062], ["N", 1.0, 0.3333, 0.5062], ["Ga", 0.1667, 0.6667, 0.4616], ["Ga", 0.3333, 1.0, 0.4616], ["Ga", 0.1667, 0.1667, 0.4616], ["Ga", 0.3333, 0.5, 0.4616], ["Ga", 0.5, 0.8333, 0.4616], ["Ga", 0.5, 0.3333, 0.4616], ["Ga", 0.6667, 0.6667, 0.4616], ["Ga", 0.8333, 1.0, 0.4616], ["Ga", 0.6667, 0.1667, 0.4616], ["Ga", 0.8333, 0.5, 0.4616], ["Ga", 0.0, 0.8333, 0.4616], ["Ga", 1.0, 0.3333, 0.4616], ["N", 0.0, 0.5, 0.447], ["N", 0.1667, 0.8333, 0.447], ["N", 0.0, 0.0, 0.447], ["N", 0.1667, 0.3333, 0.447], ["N", 0.3333, 0.6667, 0.447], ["N", 0.3333, 0.1667, 0.447], ["N", 0.5, 0.5, 0.447], ["N", 0.6667, 0.8333, 0.447], ["N", 0.5, 0.0, 0.447], ["N", 0.6667, 0.3333, 0.447], ["N", 0.8333, 0.6667, 0.447], ["N", 0.8333, 0.1667, 0.447], ["Ga", 0.0, 0.5, 0.4024], ["Ga", 0.1667, 0.8333, 0.4024], ["Ga", 0.0, 0.0, 0.4024], ["Ga", 0.1667, 0.3333, 0.4024], ["Ga", 0.3333, 0.6667, 0.4024], ["Ga", 0.3333, 0.1667, 0.4024], ["Ga", 0.5, 0.5, 0.4024], ["Ga", 0.6667, 0.8333, 0.4024], ["Ga", 0.5, 0.0, 0.4024], ["Ga", 0.6667, 0.3333, 0.4024], ["Ga", 0.8333, 0.6667, 0.4024], ["Ga", 0.8333, 0.1667, 0.4024], ["N", 0.1667, 0.6667, 0.3879], ["N", 0.3333, 1.0, 0.3879], ["N", 0.1667, 0.1667, 0.3879], ["N", 0.3333, 0.5, 0.3879], ["N", 0.5, 0.8333, 0.3879], ["N", 0.5, 0.3333, 0.3879], ["N", 0.6667, 0.6667, 0.3879], ["N", 0.8333, 1.0, 0.3879], ["N", 0.6667, 0.1667, 0.3879], ["N", 0.8333, 0.5, 0.3879], ["N", 0.0, 0.8333, 0.3879], ["N", 1.0, 0.3333, 0.3879], ["H", 0.3333, 1.0, 0.3646], ["H", 0.1667, 0.1667, 0.3646], ["H", 0.3333, 0.5, 0.3646], ["H", 0.5, 0.8333, 0.3646], ["H", 0.6667, 0.6667, 0.3646], ["H", 0.6667, 0.1667, 0.3646], ["H", 0.8333, 0.5, 0.3646], ["H", 0.0, 0.8333, 0.3646], ["H", 1.0, 0.3333, 0.3646], ["Ga", 0.0127, 0.5037, 0.0016], ["Ga", 0.1705, 0.8416, 0.9999], ["Ga", 0.0053, 0.9991, 0.9997], ["Ga", 0.1628, 0.3305, 0.9976], ["Ga", 0.3423, 0.6748, 0.9994], ["Ga", 0.3428, 0.1757, 0.0008], ["Ga", 0.5088, 0.5023, 0.999], ["Ga", 0.6693, 0.8325, 0.0012], ["Ga", 0.4988, 0.0013, 0.9983], ["Ga", 0.685, 0.3382, 0.9979], ["Ga", 0.8367, 0.6638, 0.0042], ["Ga", 0.8311, 0.1607, 0.9999], ["N", 0.1763, 0.6767, 0.0147], ["N", 0.3379, 0.0059, 0.0155], ["N", 0.1715, 0.1705, 0.0139], ["N", 0.3345, 0.4987, 0.0116], ["N", 0.5053, 0.8391, 0.0148], ["N", 0.515, 0.3395, 0.0137], ["N", 0.669, 0.6677, 0.0158], ["N", 0.8378, 0.9992, 0.0147], ["N", 0.6679, 0.1646, 0.0134], ["N", 0.8448, 0.5002, 0.0166], ["N", 0.0022, 0.8346, 0.0153], ["N", 0.9983, 0.3286, 0.0145], ["Ga", 0.1682, 0.6688, 0.059], ["Ga", 0.3342, 0.0006, 0.0591], ["Ga", 0.1674, 0.1675, 0.0586], ["Ga", 0.3332, 0.4994, 0.0578], ["Ga", 0.5004, 0.8346, 0.059], ["Ga", 0.5028, 0.3345, 0.0585], ["Ga", 0.6663, 0.6667, 0.0597], ["Ga", 0.8341, 1.0, 0.0591], ["Ga", 0.6663, 0.1663, 0.0584], ["Ga", 0.8343, 0.4989, 0.06], ["Ga", 0.0011, 0.8342, 0.0595], ["Ga", 0.9997, 0.3323, 0.059], ["N", 0.0, 0.5, 0.0737], ["N", 0.1667, 0.8333, 0.0737], ["N", 0.0, 0.0, 0.0737], ["N", 0.1667, 0.3333, 0.0737], ["N", 0.3333, 0.6667, 0.0737], ["N", 0.3333, 0.1667, 0.0737], ["N", 0.5, 0.5, 0.0737], ["N", 0.6667, 0.8333, 0.0737], ["N", 0.5, 0.0, 0.0737], ["N", 0.6667, 0.3333, 0.0737], ["N", 0.8333, 0.6667, 0.0737], ["N", 0.8333, 0.1667, 0.0737], ["Ga", 0.0, 0.5, 0.1183], ["Ga", 0.1667, 0.8333, 0.1183], ["Ga", 0.0, 0.0, 0.1183], ["Ga", 0.1667, 0.3333, 0.1183], ["Ga", 0.3333, 0.6667, 0.1183], ["Ga", 0.3333, 0.1667, 0.1183], ["Ga", 0.5, 0.5, 0.1183], ["Ga", 0.6667, 0.8333, 0.1183], ["Ga", 0.5, 0.0, 0.1183], ["Ga", 0.6667, 0.3333, 0.1183], ["Ga", 0.8333, 0.6667, 0.1183], ["Ga", 0.8333, 0.1667, 0.1183], ["N", 0.1667, 0.6667, 0.1329], ["N", 0.3333, 1.0, 0.1329], ["N", 0.1667, 0.1667, 0.1329], ["N", 0.3333, 0.5, 0.1329], ["N", 0.5, 0.8333, 0.1329], ["N", 0.5, 0.3333, 0.1329], ["N", 0.6667, 0.6667, 0.1329], ["N", 0.8333, 1.0, 0.1329], ["N", 0.6667, 0.1667, 0.1329], ["N", 0.8333, 0.5, 0.1329], ["N", 0.0, 0.8333, 0.1329], ["N", 1.0, 0.3333, 0.1329], ["Ga", 0.1667, 0.6667, 0.1775], ["Ga", 0.3333, 1.0, 0.1775], ["Ga", 0.1667, 0.1667, 0.1775], ["Ga", 0.3333, 0.5, 0.1775], ["Ga", 0.5, 0.8333, 0.1775], ["Ga", 0.5, 0.3333, 0.1775], ["Ga", 0.6667, 0.6667, 0.1775], ["Ga", 0.8333, 1.0, 0.1775], ["Ga", 0.6667, 0.1667, 0.1775], ["Ga", 0.8333, 0.5, 0.1775], ["Ga", 0.0, 0.8333, 0.1775], ["Ga", 1.0, 0.3333, 0.1775], ["N", 0.0, 0.5, 0.192], ["N", 0.1667, 0.8333, 0.192], ["N", 0.0, 0.0, 0.192], ["N", 0.1667, 0.3333, 0.192], ["N", 0.3333, 0.6667, 0.192], ["N", 0.3333, 0.1667, 0.192], ["N", 0.5, 0.5, 0.192], ["N", 0.6667, 0.8333, 0.192], ["N", 0.5, 0.0, 0.192], ["N", 0.6667, 0.3333, 0.192], ["N", 0.8333, 0.6667, 0.192], ["N", 0.8333, 0.1667, 0.192], ["Ga", 0.0, 0.5, 0.2366], ["Ga", 0.1667, 0.8333, 0.2366], ["Ga", 0.0, 0.0, 0.2366], ["Ga", 0.1667, 0.3333, 0.2366], ["Ga", 0.3333, 0.6667, 0.2366], ["Ga", 0.3333, 0.1667, 0.2366], ["Ga", 0.5, 0.5, 0.2366], ["Ga", 0.6667, 0.8333, 0.2366], ["Ga", 0.5, 0.0, 0.2366], ["Ga", 0.6667, 0.3333, 0.2366], ["Ga", 0.8333, 0.6667, 0.2366], ["Ga", 0.8333, 0.1667, 0.2366], ["N", 0.1667, 0.6667, 0.2512], ["N", 0.3333, 1.0, 0.2512], ["N", 0.1667, 0.1667, 0.2512], ["N", 0.3333, 0.5, 0.2512], ["N", 0.5, 0.8333, 0.2512], ["N", 0.5, 0.3333, 0.2512], ["N", 0.6667, 0.6667, 0.2512], ["N", 0.8333, 1.0, 0.2512], ["N", 0.6667, 0.1667, 0.2512], ["N", 0.8333, 0.5, 0.2512], ["N", 0.0, 0.8333, 0.2512], ["N", 1.0, 0.3333, 0.2512], ["H", 0.3333, 1.0, 0.2744], ["H", 0.1667, 0.1667, 0.2744], ["H", 0.3333, 0.5, 0.2744], ["H", 0.5, 0.8333, 0.2744], ["H", 0.6667, 0.6667, 0.2744], ["H", 0.6667, 0.1667, 0.2744], ["H", 0.8333, 0.5, 0.2744], ["H", 0.0, 0.8333, 0.2744], ["H", 1.0, 0.3333, 0.2744], ["Be", 0.0336, 0.7464, 0.7074], ["O", 0.7674, 0.3095, 0.7448], ["O", 0.1028, 0.5088, 0.6791], ["O", 0.922, 0.8551, 0.7763], ["Be", 0.1347, 0.0902, 0.8442], ["Be", 0.5179, 0.0153, 0.9209], ["O", 0.2086, 0.2627, 0.8404], ["O", 0.9911, 0.3055, 0.725], ["O", 0.379, 0.9558, 0.8979], ["O", 0.4659, 0.6685, 0.8207], ["O", 0.7772, 0.3778, 0.8735], ["O", 0.6501, 0.1695, 0.9142], ["Be", 0.3386, 0.0718, 0.8901], ["O", 0.2394, 0.035, 0.8592], ["O", 0.1011, 0.2935, 0.9559], ["Hf", 0.6649, 0.1953, 0.706], ["O", 0.3573, 0.581, 0.7711], ["O", 0.5623, 0.3175, 0.7749], ["Be", 0.8233, 0.5538, 0.7457], ["O", 0.8304, 0.0947, 0.8805], ["O", 0.2177, 0.0765, 0.9134], ["Be", 0.6308, 0.6661, 0.8913], ["O", 0.5981, 0.9549, 0.846], ["Be", 0.7601, 0.6274, 0.852], ["Be", 0.214, 0.6203, 0.9442], ["O", 0.7028, 0.0327, 0.7274], ["Be", 0.4263, 0.4891, 0.7076], ["O", 0.5171, 0.4883, 0.6808], ["O", 0.1818, 0.8993, 0.9598], ["O", 0.7782, 0.7211, 0.8241], ["Be", 0.7911, 0.7932, 0.6916], ["Be", 0.095, 0.9777, 0.8891], ["O", 0.1884, 0.5455, 0.9131], ["O", 0.3172, 0.4934, 0.866], ["Be", 0.9348, 0.2484, 0.8878], ["O", 0.3997, 0.7426, 0.8746], ["Be", 0.9275, 0.3328, 0.7543], ["Be", 0.8556, 0.971, 0.8752], ["O", 0.0715, 0.7665, 0.8131], ["O", 0.4807, 0.2315, 0.8868], ["O", 0.775, 0.358, 0.9599], ["O", 0.1368, 0.7626, 0.6808], ["Be", 0.4771, 0.32, 0.8018], ["O", 0.7992, 0.661, 0.6794], ["Be", 0.7885, 0.6957, 0.7885], ["O", 0.6694, 0.3552, 0.6818], ["Be", 0.0721, 0.584, 0.7416], ["Be", 0.7817, 0.247, 0.9355], ["O", 0.9316, 0.3271, 0.9173], ["O", 0.5449, 0.5203, 0.9575], ["Be", 0.1136, 0.3921, 0.6999], ["Be", 0.3839, 0.6342, 0.85], ["Be", 0.0347, 0.8776, 0.7998], ["O", 0.633, 0.1098, 0.7843], ["Be", 0.3854, 0.0018, 0.7437], ["O", 0.1904, 0.2717, 0.7735], ["O", 0.1532, 0.7132, 0.8684], ["Be", 0.3578, 0.0758, 0.8349], ["Be", 0.1687, 0.3851, 0.8496], ["O", 0.9256, 0.2509, 0.7853], ["Be", 0.6996, 0.9633, 0.9419], ["Be", 0.3331, 0.5872, 0.8959], ["O", 0.1696, 0.4426, 0.8136], ["O", 0.9054, 0.6587, 0.8651], ["O", 0.6009, 0.5409, 0.8645], ["Be", 0.8139, 0.3538, 0.8415], ["Be", 0.0894, 0.9427, 0.9383], ["O", 0.8178, 0.6203, 0.9641], ["Be", 0.2525, 0.347, 0.8063], ["Be", 0.2941, 0.7913, 0.7547], ["O", 0.0921, 0.2627, 0.6788], ["O", 0.0032, 0.0095, 0.8667], ["O", 0.4208, 0.4219, 0.8047], ["Be", 0.0109, 0.4026, 0.8033], ["Be", 0.2688, 0.3414, 0.7441], ["Be", 0.7841, 0.1483, 0.8024], ["O", 0.5, 0.6552, 0.7229], ["O", 0.971, 0.9835, 0.6791], ["O", 0.3619, 0.6988, 0.9571], ["O", 0.0118, 0.8513, 0.91], ["Be", 0.5984, 0.9811, 0.7611], ["O", 0.8174, 0.0173, 0.8074], ["Be", 0.8569, 0.516, 0.9489], ["Be", 0.0532, 0.7425, 0.8497], ["Hf", 0.4197, 0.3567, 0.8644], ["O", 0.0063, 0.0149, 0.9572], ["Be", 0.3349, 0.5919, 0.736], ["Be", 0.9327, 0.8824, 0.7404], ["O", 0.4663, 0.0065, 0.957], ["Be", 0.1093, 0.0004, 0.6958], ["Be", 0.4179, 0.7287, 0.792], ["Be", 0.3064, 0.8146, 0.8803], ["O", 0.5334, 0.0107, 0.6798], ["Hf", 0.0018, 0.0971, 0.7833], ["O", 0.4022, 0.3375, 0.7302], ["O", 0.3603, 0.1778, 0.9591], ["Be", 0.5281, 0.9831, 0.8133], ["O", 0.052, 0.4943, 0.7698], ["Hf", 0.6744, 0.8274, 0.8222], ["O", 0.0764, 0.5223, 0.9618], ["O", 0.9632, 0.611, 0.7273], ["Hf", 0.9176, 0.1219, 0.7038], ["Hf", 0.994, 0.5173, 0.8845], ["O", 0.2668, 0.1192, 0.6852], ["Be", 0.6536, 0.2506, 0.7709], ["O", 0.9294, 0.5795, 0.919], ["O", 0.2286, 0.6639, 0.7297], ["O", 0.4463, 0.2354, 0.8303], ["O", 0.3624, 0.7216, 0.6784], ["O", 0.8077, 0.1868, 0.677], ["O", 0.9357, 0.4739, 0.8225], ["O", 0.4661, 0.139, 0.7247], ["O", 0.6882, 0.8443, 0.6767], ["O", 0.2648, 0.445, 0.7184], ["Be", 0.3755, 0.1991, 0.7115], ["Be", 0.6363, 0.2669, 0.8915], ["O", 0.9816, 0.0544, 0.7396], ["Be", 0.9805, 0.1387, 0.9523], ["O", 0.6333, 0.6674, 0.7772], ["O", 0.1038, 0.0305, 0.81], ["Hf", 0.5384, 0.849, 0.7026], ["Be", 0.3338, 0.0224, 0.9534], ["O", 0.3644, 0.3568, 0.9118], ["Be", 0.6996, 0.6186, 0.9455], ["O", 0.7629, 0.2059, 0.8329], ["Be", 0.9515, 0.5992, 0.8024], ["Be", 0.2511, 0.8524, 0.7987], ["Be", 0.509, 0.7564, 0.938], ["O", 0.258, 0.9098, 0.7634], ["O", 0.6508, 0.8257, 0.9594], ["O", 0.6941, 0.8218, 0.8714], ["O", 0.379, 0.9646, 0.8185], ["O", 0.7388, 0.6646, 0.9129], ["O", 0.7794, 0.7992, 0.7262], ["O", 0.8183, 0.1146, 0.955], ["Be", 0.3143, 0.2175, 0.9291], ["Be", 0.5495, 0.3904, 0.7466], ["O", 0.2735, 0.7233, 0.7897], ["O", 0.5814, 0.9075, 0.9162], ["O", 0.5547, 0.8721, 0.789], ["Be", 0.2096, 0.554, 0.7865], ["Be", 0.5655, 0.8635, 0.8798], ["Be", 0.728, 0.0937, 0.8564], ["Be", 0.0667, 0.4031, 0.9384], ["Be", 0.6705, 0.5098, 0.6932], ["Be", 0.4551, 0.4917, 0.929], ["O", 0.4515, 0.8996, 0.7406], ["O", 0.483, 0.6305, 0.9129], ["O", 0.0534, 0.8842, 0.7194], ["O", 0.0337, 0.3613, 0.8659], ["Be", 0.2048, 0.6669, 0.6914], ["O", 0.8379, 0.5863, 0.7803], ["Be", 0.4787, 0.5703, 0.7919], ["Be", 0.8962, 0.6988, 0.9047], ["Be", 0.6447, 0.6824, 0.7413], ["O", 0.6742, 0.5156, 0.7303]]}, "structure_after_r2scan": {"lattice_angstrom": [[9.567, 5.524, 0.0], [-9.567, 5.524, 0.0], [0.0, 0.0, 43.905]], "sites_fractional": [["Ga", 0.0121, 0.4992, 0.6416], ["Ga", 0.1603, 0.8222, 0.6406], ["Ga", 0.9945, 0.9988, 0.637], ["Ga", 0.1545, 0.323, 0.6396], ["Ga", 0.3344, 0.6684, 0.6377], ["Ga", 0.3216, 0.158, 0.6424], ["Ga", 0.4966, 0.4965, 0.6397], ["Ga", 0.6673, 0.8329, 0.6353], ["Ga", 0.4985, 0.9992, 0.6384], ["Ga", 0.665, 0.3355, 0.6389], ["Ga", 0.8295, 0.6633, 0.6387], ["Ga", 0.8264, 0.1699, 0.6355], ["N", 0.1676, 0.6651, 0.6232], ["N", 0.3269, 0.9948, 0.6268], ["N", 0.1645, 0.1632, 0.6242], ["N", 0.3271, 0.4943, 0.6265], ["N", 0.5012, 0.8348, 0.623], ["N", 0.4915, 0.3257, 0.6258], ["N", 0.6619, 0.662, 0.6232], ["N", 0.8315, 0.0035, 0.6228], ["N", 0.6592, 0.1683, 0.623], ["N", 0.8393, 0.4995, 0.6263], ["N", 0.9977, 0.8309, 0.625], ["N", 0.9966, 0.3321, 0.6232], ["Ga", 0.1662, 0.6663, 0.5797], ["Ga", 0.3319, 0.9995, 0.5811], ["Ga", 0.1674, 0.1669, 0.58], ["Ga", 0.3325, 0.499, 0.5808], ["Ga", 0.4999, 0.8338, 0.5792], ["Ga", 0.4982, 0.3315, 0.5808], ["Ga", 0.666, 0.6654, 0.5794], ["Ga", 0.8336, 0.0009, 0.5789], ["Ga", 0.6653, 0.1671, 0.5792], ["Ga", 0.8353, 0.4999, 0.5809], ["Ga", 0.0001, 0.8326, 0.5803], ["Ga", 0.0003, 0.3344, 0.5795], ["N", 0.0, 0.5, 0.5653], ["N", 0.1667, 0.8333, 0.5653], ["N", 0.0, 0.0, 0.5653], ["N", 0.1667, 0.3333, 0.5653], ["N", 0.3333, 0.6667, 0.5653], ["N", 0.3333, 0.1667, 0.5653], ["N", 0.5, 0.5, 0.5653], ["N", 0.6667, 0.8333, 0.5653], ["N", 0.5, 0.0, 0.5653], ["N", 0.6667, 0.3333, 0.5653], ["N", 0.8333, 0.6667, 0.5653], ["N", 0.8333, 0.1667, 0.5653], ["Ga", 0.0, 0.5, 0.5207], ["Ga", 0.1667, 0.8333, 0.5207], ["Ga", 0.0, 0.0, 0.5207], ["Ga", 0.1667, 0.3333, 0.5207], ["Ga", 0.3333, 0.6667, 0.5207], ["Ga", 0.3333, 0.1667, 0.5207], ["Ga", 0.5, 0.5, 0.5207], ["Ga", 0.6667, 0.8333, 0.5207], ["Ga", 0.5, 0.0, 0.5207], ["Ga", 0.6667, 0.3333, 0.5207], ["Ga", 0.8333, 0.6667, 0.5207], ["Ga", 0.8333, 0.1667, 0.5207], ["N", 0.1667, 0.6667, 0.5062], ["N", 0.3333, 1.0, 0.5062], ["N", 0.1667, 0.1667, 0.5062], ["N", 0.3333, 0.5, 0.5062], ["N", 0.5, 0.8333, 0.5062], ["N", 0.5, 0.3333, 0.5062], ["N", 0.6667, 0.6667, 0.5062], ["N", 0.8333, 1.0, 0.5062], ["N", 0.6667, 0.1667, 0.5062], ["N", 0.8333, 0.5, 0.5062], ["N", 0.0, 0.8333, 0.5062], ["N", 1.0, 0.3333, 0.5062], ["Ga", 0.1667, 0.6667, 0.4616], ["Ga", 0.3333, 1.0, 0.4616], ["Ga", 0.1667, 0.1667, 0.4616], ["Ga", 0.3333, 0.5, 0.4616], ["Ga", 0.5, 0.8333, 0.4616], ["Ga", 0.5, 0.3333, 0.4616], ["Ga", 0.6667, 0.6667, 0.4616], ["Ga", 0.8333, 1.0, 0.4616], ["Ga", 0.6667, 0.1667, 0.4616], ["Ga", 0.8333, 0.5, 0.4616], ["Ga", 0.0, 0.8333, 0.4616], ["Ga", 1.0, 0.3333, 0.4616], ["N", 0.0, 0.5, 0.447], ["N", 0.1667, 0.8333, 0.447], ["N", 0.0, 0.0, 0.447], ["N", 0.1667, 0.3333, 0.447], ["N", 0.3333, 0.6667, 0.447], ["N", 0.3333, 0.1667, 0.447], ["N", 0.5, 0.5, 0.447], ["N", 0.6667, 0.8333, 0.447], ["N", 0.5, 0.0, 0.447], ["N", 0.6667, 0.3333, 0.447], ["N", 0.8333, 0.6667, 0.447], ["N", 0.8333, 0.1667, 0.447], ["Ga", 0.0, 0.5, 0.4024], ["Ga", 0.1667, 0.8333, 0.4024], ["Ga", 0.0, 0.0, 0.4024], ["Ga", 0.1667, 0.3333, 0.4024], ["Ga", 0.3333, 0.6667, 0.4024], ["Ga", 0.3333, 0.1667, 0.4024], ["Ga", 0.5, 0.5, 0.4024], ["Ga", 0.6667, 0.8333, 0.4024], ["Ga", 0.5, 0.0, 0.4024], ["Ga", 0.6667, 0.3333, 0.4024], ["Ga", 0.8333, 0.6667, 0.4024], ["Ga", 0.8333, 0.1667, 0.4024], ["N", 0.1667, 0.6667, 0.3879], ["N", 0.3333, 1.0, 0.3879], ["N", 0.1667, 0.1667, 0.3879], ["N", 0.3333, 0.5, 0.3879], ["N", 0.5, 0.8333, 0.3879], ["N", 0.5, 0.3333, 0.3879], ["N", 0.6667, 0.6667, 0.3879], ["N", 0.8333, 1.0, 0.3879], ["N", 0.6667, 0.1667, 0.3879], ["N", 0.8333, 0.5, 0.3879], ["N", 0.0, 0.8333, 0.3879], ["N", 1.0, 0.3333, 0.3879], ["H", 0.3333, 1.0, 0.3646], ["H", 0.1667, 0.1667, 0.3646], ["H", 0.3333, 0.5, 0.3646], ["H", 0.5, 0.8333, 0.3646], ["H", 0.6667, 0.6667, 0.3646], ["H", 0.6667, 0.1667, 0.3646], ["H", 0.8333, 0.5, 0.3646], ["H", 0.0, 0.8333, 0.3646], ["H", 1.0, 0.3333, 0.3646], ["Ga", 0.011, 0.5039, 0.0017], ["Ga", 0.1689, 0.8419, 0.0001], ["Ga", 0.0036, 0.9992, 0.9998], ["Ga", 0.1604, 0.3302, 0.9979], ["Ga", 0.3403, 0.6745, 0.9996], ["Ga", 0.3416, 0.176, 0.0008], ["Ga", 0.5062, 0.5027, 0.9993], ["Ga", 0.6677, 0.833, 0.0012], ["Ga", 0.497, 0.0009, 0.9986], ["Ga", 0.6822, 0.3379, 0.9983], ["Ga", 0.834, 0.6636, 0.0044], ["Ga", 0.8293, 0.1609, 1.0], ["N", 0.1751, 0.6771, 0.0148], ["N", 0.3366, 0.0064, 0.0156], ["N", 0.1703, 0.1704, 0.014], ["N", 0.3323, 0.4986, 0.012], ["N", 0.5038, 0.8389, 0.0149], ["N", 0.5134, 0.3402, 0.0138], ["N", 0.6669, 0.6682, 0.016], ["N", 0.8364, 0.9996, 0.0147], ["N", 0.6664, 0.1646, 0.0135], ["N", 0.8432, 0.5004, 0.0165], ["N", 0.0002, 0.8343, 0.0152], ["N", 0.9964, 0.3287, 0.0147], ["Ga", 0.1681, 0.6689, 0.059], ["Ga", 0.3341, 0.0007, 0.0592], ["Ga", 0.1673, 0.1676, 0.0586], ["Ga", 0.3328, 0.4993, 0.0579], ["Ga", 0.5002, 0.8346, 0.059], ["Ga", 0.5026, 0.3345, 0.0585], ["Ga", 0.666, 0.6669, 0.0598], ["Ga", 0.8339, 1.0, 0.059], ["Ga", 0.6662, 0.1662, 0.0584], ["Ga", 0.8343, 0.499, 0.0599], ["Ga", 0.0008, 0.8342, 0.0595], ["Ga", 0.9993, 0.3323, 0.059], ["N", 0.0, 0.5, 0.0737], ["N", 0.1667, 0.8333, 0.0737], ["N", 0.0, 0.0, 0.0737], ["N", 0.1667, 0.3333, 0.0737], ["N", 0.3333, 0.6667, 0.0737], ["N", 0.3333, 0.1667, 0.0737], ["N", 0.5, 0.5, 0.0737], ["N", 0.6667, 0.8333, 0.0737], ["N", 0.5, 0.0, 0.0737], ["N", 0.6667, 0.3333, 0.0737], ["N", 0.8333, 0.6667, 0.0737], ["N", 0.8333, 0.1667, 0.0737], ["Ga", 0.0, 0.5, 0.1183], ["Ga", 0.1667, 0.8333, 0.1183], ["Ga", 0.0, 0.0, 0.1183], ["Ga", 0.1667, 0.3333, 0.1183], ["Ga", 0.3333, 0.6667, 0.1183], ["Ga", 0.3333, 0.1667, 0.1183], ["Ga", 0.5, 0.5, 0.1183], ["Ga", 0.6667, 0.8333, 0.1183], ["Ga", 0.5, 0.0, 0.1183], ["Ga", 0.6667, 0.3333, 0.1183], ["Ga", 0.8333, 0.6667, 0.1183], ["Ga", 0.8333, 0.1667, 0.1183], ["N", 0.1667, 0.6667, 0.1329], ["N", 0.3333, 1.0, 0.1329], ["N", 0.1667, 0.1667, 0.1329], ["N", 0.3333, 0.5, 0.1329], ["N", 0.5, 0.8333, 0.1329], ["N", 0.5, 0.3333, 0.1329], ["N", 0.6667, 0.6667, 0.1329], ["N", 0.8333, 1.0, 0.1329], ["N", 0.6667, 0.1667, 0.1329], ["N", 0.8333, 0.5, 0.1329], ["N", 0.0, 0.8333, 0.1329], ["N", 1.0, 0.3333, 0.1329], ["Ga", 0.1667, 0.6667, 0.1775], ["Ga", 0.3333, 1.0, 0.1775], ["Ga", 0.1667, 0.1667, 0.1775], ["Ga", 0.3333, 0.5, 0.1775], ["Ga", 0.5, 0.8333, 0.1775], ["Ga", 0.5, 0.3333, 0.1775], ["Ga", 0.6667, 0.6667, 0.1775], ["Ga", 0.8333, 1.0, 0.1775], ["Ga", 0.6667, 0.1667, 0.1775], ["Ga", 0.8333, 0.5, 0.1775], ["Ga", 0.0, 0.8333, 0.1775], ["Ga", 1.0, 0.3333, 0.1775], ["N", 0.0, 0.5, 0.192], ["N", 0.1667, 0.8333, 0.192], ["N", 0.0, 0.0, 0.192], ["N", 0.1667, 0.3333, 0.192], ["N", 0.3333, 0.6667, 0.192], ["N", 0.3333, 0.1667, 0.192], ["N", 0.5, 0.5, 0.192], ["N", 0.6667, 0.8333, 0.192], ["N", 0.5, 0.0, 0.192], ["N", 0.6667, 0.3333, 0.192], ["N", 0.8333, 0.6667, 0.192], ["N", 0.8333, 0.1667, 0.192], ["Ga", 0.0, 0.5, 0.2366], ["Ga", 0.1667, 0.8333, 0.2366], ["Ga", 0.0, 0.0, 0.2366], ["Ga", 0.1667, 0.3333, 0.2366], ["Ga", 0.3333, 0.6667, 0.2366], ["Ga", 0.3333, 0.1667, 0.2366], ["Ga", 0.5, 0.5, 0.2366], ["Ga", 0.6667, 0.8333, 0.2366], ["Ga", 0.5, 0.0, 0.2366], ["Ga", 0.6667, 0.3333, 0.2366], ["Ga", 0.8333, 0.6667, 0.2366], ["Ga", 0.8333, 0.1667, 0.2366], ["N", 0.1667, 0.6667, 0.2512], ["N", 0.3333, 1.0, 0.2512], ["N", 0.1667, 0.1667, 0.2512], ["N", 0.3333, 0.5, 0.2512], ["N", 0.5, 0.8333, 0.2512], ["N", 0.5, 0.3333, 0.2512], ["N", 0.6667, 0.6667, 0.2512], ["N", 0.8333, 1.0, 0.2512], ["N", 0.6667, 0.1667, 0.2512], ["N", 0.8333, 0.5, 0.2512], ["N", 0.0, 0.8333, 0.2512], ["N", 1.0, 0.3333, 0.2512], ["H", 0.3333, 1.0, 0.2744], ["H", 0.1667, 0.1667, 0.2744], ["H", 0.3333, 0.5, 0.2744], ["H", 0.5, 0.8333, 0.2744], ["H", 0.6667, 0.6667, 0.2744], ["H", 0.6667, 0.1667, 0.2744], ["H", 0.8333, 0.5, 0.2744], ["H", 0.0, 0.8333, 0.2744], ["H", 1.0, 0.3333, 0.2744], ["Be", 0.0314, 0.7466, 0.7078], ["O", 0.7639, 0.3096, 0.7454], ["O", 0.0987, 0.5085, 0.6795], ["O", 0.916, 0.8561, 0.7766], ["Be", 0.1271, 0.0899, 0.845], ["Be", 0.5142, 0.0153, 0.9209], ["O", 0.2012, 0.2622, 0.8409], ["O", 0.9856, 0.3039, 0.725], ["O", 0.3744, 0.9566, 0.8984], ["O", 0.4607, 0.669, 0.8209], ["O", 0.7697, 0.3775, 0.8736], ["O", 0.6447, 0.1701, 0.9143], ["Be", 0.3331, 0.0717, 0.8904], ["O", 0.2322, 0.0339, 0.8598], ["O", 0.0956, 0.2925, 0.9565], ["Hf", 0.664, 0.1965, 0.7065], ["O", 0.3519, 0.5798, 0.7713], ["O", 0.5602, 0.319, 0.7761], ["Be", 0.8191, 0.5521, 0.7457], ["O", 0.8237, 0.0958, 0.8805], ["O", 0.214, 0.0772, 0.914], ["Be", 0.6256, 0.6669, 0.8912], ["O", 0.5924, 0.9562, 0.846], ["Be", 0.7552, 0.6279, 0.8523], ["Be", 0.2114, 0.6193, 0.9444], ["O", 0.6985, 0.0317, 0.7279], ["Be", 0.4217, 0.4869, 0.7083], ["O", 0.5113, 0.4859, 0.6812], ["O", 0.1805, 0.9016, 0.9603], ["O", 0.7742, 0.7217, 0.8243], ["Be", 0.7804, 0.7858, 0.6924], ["Be", 0.0903, 0.9779, 0.8897], ["O", 0.184, 0.5472, 0.9131], ["O", 0.3112, 0.4945, 0.8661], ["Be", 0.9285, 0.2492, 0.888], ["O", 0.3947, 0.744, 0.8746], ["Be", 0.9236, 0.3319, 0.7545], ["Be", 0.8491, 0.9722, 0.8756], ["O", 0.0661, 0.7673, 0.8135], ["O", 0.4732, 0.2314, 0.8873], ["O", 0.769, 0.3576, 0.96], ["O", 0.1343, 0.763, 0.681], ["Be", 0.4729, 0.3203, 0.8027], ["O", 0.7921, 0.658, 0.6797], ["Be", 0.7829, 0.695, 0.7886], ["O", 0.6644, 0.3525, 0.6816], ["Be", 0.0681, 0.5826, 0.7414], ["Be", 0.776, 0.2485, 0.9353], ["O", 0.9266, 0.3276, 0.9177], ["O", 0.5375, 0.5242, 0.9578], ["Be", 0.109, 0.3914, 0.7001], ["Be", 0.3768, 0.6349, 0.8499], ["Be", 0.0266, 0.8769, 0.8007], ["O", 0.6279, 0.1091, 0.7844], ["Be", 0.3824, 0.003, 0.744], ["O", 0.1852, 0.2708, 0.7741], ["O", 0.1482, 0.7146, 0.8691], ["Be", 0.3502, 0.0743, 0.8354], ["Be", 0.1619, 0.3851, 0.8499], ["O", 0.9213, 0.2507, 0.7855], ["Be", 0.6965, 0.9632, 0.9419], ["Be", 0.3276, 0.5886, 0.8958], ["O", 0.1636, 0.4429, 0.8139], ["O", 0.9003, 0.6602, 0.8656], ["O", 0.5963, 0.5416, 0.8648], ["Be", 0.8079, 0.3552, 0.8415], ["Be", 0.0881, 0.9445, 0.9386], ["O", 0.8077, 0.619, 0.9643], ["Be", 0.2465, 0.346, 0.8068], ["Be", 0.2898, 0.7921, 0.7549], ["O", 0.09, 0.2643, 0.6789], ["O", 0.9977, 0.0108, 0.868], ["O", 0.4151, 0.4215, 0.8056], ["Be", 0.0049, 0.4024, 0.8035], ["Be", 0.2635, 0.34, 0.7448], ["Be", 0.7794, 0.1483, 0.8025], ["O", 0.4952, 0.6551, 0.7233], ["O", 0.9733, 0.9875, 0.6791], ["O", 0.3593, 0.698, 0.9574], ["O", 0.0089, 0.8508, 0.9107], ["Be", 0.5947, 0.9813, 0.7614], ["O", 0.8122, 0.0179, 0.8077], ["Be", 0.8435, 0.5139, 0.9487], ["Be", 0.0483, 0.7431, 0.8501], ["Hf", 0.4134, 0.358, 0.8646], ["O", 0.0036, 0.0152, 0.9575], ["Be", 0.3298, 0.5912, 0.7364], ["Be", 0.9286, 0.8818, 0.7405], ["O", 0.4639, 0.0048, 0.9574], ["Be", 0.1076, 0.0007, 0.6961], ["Be", 0.4128, 0.7286, 0.7921], ["Be", 0.3016, 0.8157, 0.8805], ["O", 0.5295, 0.0106, 0.6802], ["Hf", 0.9955, 0.0958, 0.7834], ["O", 0.3981, 0.3373, 0.7312], ["O", 0.3618, 0.1789, 0.9592], ["Be", 0.5215, 0.9826, 0.8138], ["O", 0.0476, 0.4934, 0.7697], ["Hf", 0.6692, 0.8274, 0.8221], ["O", 0.0753, 0.5215, 0.9622], ["O", 0.9595, 0.6104, 0.7273], ["Hf", 0.9155, 0.1205, 0.7035], ["Hf", 0.9882, 0.5183, 0.8849], ["O", 0.2656, 0.1201, 0.6858], ["Be", 0.6495, 0.2504, 0.7715], ["O", 0.9213, 0.5781, 0.9195], ["O", 0.2251, 0.6642, 0.7298], ["O", 0.439, 0.2338, 0.8309], ["O", 0.3587, 0.7215, 0.6784], ["O", 0.8036, 0.1846, 0.6771], ["O", 0.9301, 0.4747, 0.8226], ["O", 0.4651, 0.1415, 0.7256], ["O", 0.6865, 0.846, 0.6775], ["O", 0.2602, 0.4439, 0.719], ["Be", 0.3735, 0.2002, 0.7121], ["Be", 0.6291, 0.2665, 0.8915], ["O", 0.977, 0.0536, 0.7395], ["Be", 0.9766, 0.1378, 0.9521], ["O", 0.627, 0.6657, 0.7775], ["O", 0.0947, 0.0294, 0.8109], ["Hf", 0.5332, 0.8499, 0.7029], ["Be", 0.3328, 0.0224, 0.9537], ["O", 0.3589, 0.3577, 0.9122], ["Be", 0.6927, 0.6243, 0.9458], ["O", 0.7588, 0.2075, 0.8328], ["Be", 0.9463, 0.6007, 0.8027], ["Be", 0.2454, 0.8522, 0.799], ["Be", 0.5053, 0.7562, 0.938], ["O", 0.2549, 0.9115, 0.7637], ["O", 0.6487, 0.8254, 0.9593], ["O", 0.6888, 0.8228, 0.8713], ["O", 0.3723, 0.9633, 0.8191], ["O", 0.734, 0.6675, 0.9131], ["O", 0.7741, 0.796, 0.7269], ["O", 0.8143, 0.113, 0.9552], ["Be", 0.315, 0.2186, 0.9291], ["Be", 0.5464, 0.3883, 0.7473], ["O", 0.2684, 0.7232, 0.7898], ["O", 0.5774, 0.9075, 0.9163], ["O", 0.5496, 0.8713, 0.7889], ["Be", 0.2042, 0.5532, 0.7867], ["Be", 0.5607, 0.864, 0.8798], ["Be", 0.7226, 0.0949, 0.8562], ["Be", 0.0612, 0.4018, 0.9389], ["Be", 0.6652, 0.5058, 0.6935], ["Be", 0.448, 0.4931, 0.9292], ["O", 0.4473, 0.9001, 0.7407], ["O", 0.4779, 0.6313, 0.9126], ["O", 0.049, 0.8834, 0.7196], ["O", 0.0277, 0.3623, 0.8663], ["Be", 0.2013, 0.6665, 0.6914], ["O", 0.8345, 0.5881, 0.7802], ["Be", 0.4729, 0.5692, 0.7924], ["Be", 0.8908, 0.6999, 0.9051], ["Be", 0.6378, 0.6861, 0.7422], ["O", 0.6702, 0.5084, 0.7302]]}, "definitions": "The barrier for holes is the channel's valence edge less the insulator's, and that for electrons is the insulator's conduction edge less the channel's. By our own rule, the glass's valence edge passes over one filled level for every 20 anions, which in oxides usually puts it 0.2 to 0.7 eV under the highest, and with nitrogen can put it further. Its conduction edge passes over up to as many empty levels that are spread over fewer than ten atoms.", "run_times": ["r²SCAN and HSE06 on the channel's crystal (4 atoms): 11 s on 16 vCPUs (Intel Xeon).", "melt, quench and vibrations of the glass with PET-MAD, 6 runs (141 atoms): 4,063 to 6,472 s each on 4 vCPUs (AMD EPYC).", "r²SCAN relaxation of the glass in the DFT code, 6 runs (141 atoms): 141 to 442 s each on 16 vCPUs (AMD EPYC, Intel Xeon).", "levels of the glass in the DFT code, once with HSE06 and twice with dielectric-dependent PBE0, 6 runs (141 atoms): 190 to 374 s each on 16 vCPUs (AMD EPYC).", "melt and quench of the insulator on the channel with PET-MAD, 10 runs (324 atoms): 1,219 to 5,759 s each on 16 vCPUs (AMD EPYC, Intel Xeon).", "r²SCAN relaxation of the stack in the DFT code, 10 runs (414 atoms): 370 to 693 s each on 16 vCPUs (AMD EPYC, Intel Xeon)."]}